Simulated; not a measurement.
{"formula": "V3Zn2C", "space_group": "P4_132", "property": "relaxed structure and formation energy", "method": {"name": "r²SCAN", "program": "dft", "known_error": "On alloys and other crystals with few anions or none in our tests, it missed measured formation enthalpies by 0.05 eV per atom and volumes by 1.5% on average. Its competing phases and elements may have used any of our builds. Put on one zero, their energies agreed within 0.13 meV per atom in nine of ten, but about one magnetic run in fifty ended in another state."}, "notes": ["A learned potential took the relaxation's first steps, and DFT finished it. No distortion of lower symmetry was looked for, except any that an order of spins or orbitals brings, so the crystal may be unstable against one.", "The hull is built from a list of measured and predicted phases of these elements, in the same method. Most of those were relaxed by a learned potential and then loosely by DFT, which in a few left the potential's cell as it was.", "In our tests the cohesive energies of 22 transition metals missed by 0.4 eV per atom on average, and a compound carries its elements' errors in proportion.", "The states at the Fermi level are averaged over about 0.1 eV.", "The formation energy is relative to bcc V, hcp Zn and graphite.", "Our list of phases has no other structure of this formula, so none was compared."], "structure": {"cell": {"a": 6.583}, "sites": [["V", "12d", 0.125, 0.2118, 0.4618], ["Zn", "8c", 0.0722, 0.0722, 0.0722], ["C", "4a", 0.375, 0.375, 0.375]], "relaxed_in": "r²SCAN", "before_relaxation": {"source": "a calculated one from the Alexandria database", "space_group": "P4_132", "cell": {"a": 6.636}, "sites": [["V", "12d", 0.125, 0.2114, 0.4614], ["Zn", "8c", 0.0714, 0.0714, 0.0714], ["C", "4a", 0.375, 0.375, 0.375]]}}, "values": {"formation_energy_eV_per_atom": -0.337, "energy_above_hull_meV_per_atom": 9, "cohesive_energy_eV_per_atom": 4.43, "band_gap_eV": 0.0, "states_at_fermi_level_per_eV_per_atom": 0.5, "unenhanced_sommerfeld_coefficient_mJ_per_K2_per_mol_of_atoms": 1.18, "density_g_per_cm3": 6.88, "volume_Å3_per_atom": 11.89, "magnetic_order": "none", "dimensions_of_bonding": 3, "is_polar": false, "nearest_neighbours_Å": {"V–C": 2.05, "Zn–Zn": 2.43}, "neighbours": {"V": "2 C at 2.05 Å (160° apart), 6 V (2 at 2.63 and 4 at 2.82 Å) and 6 Zn (2 at 2.71, 2 at 2.75 and 2 at 2.83 Å)", "Zn": "3 Zn at 2.43 Å and 9 V (3 at 2.71, 3 at 2.75 and 3 at 2.83 Å)", "C": "6 V at 2.05 Å"}, "lowest_mixture_of_other_formulas": [{"formula": "VZn2", "space_group": "I4/mmm", "share_of_atoms": 0.5, "formation_energy_eV_per_atom": -0.12, "structure_is_from": "Alexandria"}, {"formula": "V2C", "space_group": "Pnma", "share_of_atoms": 0.5, "formation_energy_eV_per_atom": -0.572, "structure_is_by_analogy": true}], "energy_above_that_mixture_meV_per_atom": 9}, "notes_on_the_results": {"notes": ["The V₂C in the mixture lies 9 meV per atom below a measured form, which is in space group Pbcn (COD 1533881).", "The relaxed crystal is itself among the listed phases, one from Alexandria.", "No lower state came from starting with parallel or opposed spins."]}, "run_times": {"relaxation_and_ground_state": ["The learned potential PET-OMat, first guess at the structure, which DFT may not use (24 atoms): 9 s on 4 vCPUs (Intel Xeon).", "r²SCAN single point, 5 runs (24 atoms): from 10 s (108 k-points, light settings) to 22 s (108 k-points, spin-polarised, light settings) on 4 vCPUs (AMD EPYC), summing to 85 s.", "r²SCAN single point, 7 runs: from 12 s (24 atoms, 108 k-points, spin-polarised, light settings) to 36 s (48 atoms, 54 k-points, spin-polarised, light settings) on 16 vCPUs (AMD EPYC), summing to 2.7 min.", "r²SCAN relaxation (24 atoms, 128 k-points, 4 steps): 16 s on 16 vCPUs (AMD EPYC).", "r²SCAN single point with band energies (24 atoms, 256 k-points, bands at 48 k-points): 13 s on 16 vCPUs (AMD EPYC).", "Together these used 57 vCPU-minutes."]}}